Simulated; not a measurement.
{"step": "CoI2* → CoI* + I*", "face": "CoSi(100)", "about": "Part of a network of reactions for the thermal atomic layer deposition of CoSi on itself. The slab was cut from the crystal at rev-vdW-DF2's lattice (a = 4.419 Å), and is 7.5 Å thick, with its lowest 50% of atoms held and Co and Si outermost. In rev-vdW-DF2 it had the lowest surface energy, by only 1 to 3%, of 29 endings of 6 low-index faces that aren't polar, each in its smallest cell, at chemical potentials midway between those of the film's equilibria with its two neighbouring solids. In rev-vdW-DF2's tests of this slab with Cl, CO and an adatom, a finer k-mesh than the energies' moved an energy of adsorption by up to 0.008 eV (0.5%), a wider cell (where the site was the same) by 0.005 eV (0.3%), and more held layers by 0.01 eV (0.7%), where the percentages are of those energies' mean size. The clean slab has no moment in rev-vdW-DF2, but r²SCAN+rVV10 has a magnetic state that is 20 meV an atom lower, which isn't used.", "method": "Plane-wave PAW DFT in our DFT code. rev-vdW-DF2 made the structures and vibrations, from starts that learned potentials proposed, and r²SCAN+rVV10, optB88-vdW and RPBE are single points on those structures. optB88-vdW is close kin to rev-vdW-DF2, so their agreement shows little, and RPBE has no dispersion, so it binds large fragments too weakly. A star marks what is adsorbed. Each fragment is alone in its cell on a clean face, where a film that grows is crowded and rough. Energies are electronic, with no zero-point energy unless they say so. The slab is Co48Si48, with its lowest 48 atoms held, in a cell of 1.17 nm² by 22.5 Å, with a dipole correction. Its k-mesh is 2×2 shifted for structures and 3×3 for energies, which are extrapolated from a Gaussian smearing of 0.2 eV. Each energy had a search for lower electronic states. rev-vdW-DF2's also tested for a magnet, and the other methods have spin only where it found one. Wavenumbers are with the slab held still, so by the reduced mass the stretch of a bond to one of its atoms is too low, by up to about half where that atom is much the lighter. Reactants and products are each at their lowest found, and apart, from runs that aren't among those timed here. Atoms count as bonded within 1.22 times the sum of their covalent radii plus 0.1 Å, and hollows of different stacking aren't told apart.", "search": "The learned potential PET-MAD began 18 scans and 40 guesses with the bonds half made, and refined the lowest, which it also tried at 24 other places. Another learned potential climbed from 32 copies of the lowest tops. DFT tried 3 of the lowest paths, and a lower one may exist. Moves between sites and conformers are taken to be faster than the step. One calculator jumped between all these structures, which is the likely cause of any warning on its trajectory's energy.", "known_errors": ["Against 15 barriers of small molecules on Ru, Rh, Ir and NiAl, derived from measurements (three are those of functionals that match molecular beams, one of them RPBE), the mean absolute error was 0.41 eV (46% of the mean size) in rev-vdW-DF2, 0.50 (55%) in r²SCAN+rVV10, 0.35 (39%) in optB88-vdW and 0.16 (18%) in RPBE. On average rev-vdW-DF2 put the 7 from the gas 0.56 eV (77%) too low, the 5 splittings on the surface 0.29 eV (31%) too low and the 3 recombinations 0.28 eV (22%) too high. In rev-vdW-DF2, 29 differences between them of over 0.2 eV (0.87 on average) were 58% off, and 86% had the right sign. So rev-vdW-DF2 missed our pass mark (0.2 eV and 25%, with differences under 50% off and 85% right in sign). RPBE met it. Trends between faces are barely tested. No measured case had a halogen, a precursor or a large ligand, or was on Mo or a silicide.", "In all 26 whole reactions that were checked against tabulated enthalpies (of metal halides, carbonyls and RuO₄), all four methods put the way from the gaseous precursor to the film too far uphill, by a mean 1.6 to 1.9 eV a molecule (47% to 57% of the mean size). Their spread doesn't show this error, and how it's shared among the steps is unknown.", "A random 162 steps were searched again on PET-MAD alone, about three times as hard and from another seed. In rev-vdW-DF2 its top was over 0.1 eV lower (about 14% of a typical barrier) in 24, and that much higher in 11. Only 10 of the lower ones were converged saddles that lead to the products, and those were at most 0.5 eV lower.", "As a test of the program alone, VASP made r²SCAN+rVV10 single points on the same structures for 1099 steps of smaller fragments without spin. Its barriers differed from our DFT code's by a mean 0.004 eV (0.6% of their mean size), and by at most 0.03."], "outcome": "The top is a saddle that was converged on DFT's forces, with a negative curvature along its mode. DFT relaxations from its two sides gave the structures before and after it. Those could stop at 0.05 eV/Å, so either may be a shelf and no true minimum.", "top_above_the_reactants_eV": {"rev-vdW-DF2": 0.71, "r²SCAN+rVV10": 0.85, "optB88-vdW": 0.67, "RPBE": 0.56, "range": "0.29 eV, 42% of their mean size (0.18 eV without RPBE)"}, "reaction_energy_eV": {"rev-vdW-DF2": 0.61, "r²SCAN+rVV10": 0.73, "optB88-vdW": 0.57, "RPBE": 0.4, "range": "0.33 eV, 57% of their mean size (0.16 eV without RPBE)", "signs": "agree"}, "rates": {"about": "By transition-state theory, at kT/h over the highest in free energy of the top and the two sides, with no tunnelling, diffusion or count of equivalent paths. Where two fragments meet, a constant is per site, and is to be multiplied by both coverages. The adsorbate's atoms vibrate harmonically on a rigid slab, with imaginary modes and those under 50 cm⁻¹ raised to that, which understates the entropy of what is loosely bound.", "°C": [200, 300, 400], "forward": {"rev-vdW-DF2_zero_point_change_to_the_top_eV": -0.01, "rev-vdW-DF2_prefactor_over_the_top_at_300_°C_per_s": "3.2e+12", "log10_rate_constant_per_s": {"rev-vdW-DF2": [5.0, 6.3, 7.2], "r²SCAN+rVV10": [3.5, 5.1, 6.2], "optB88-vdW": [5.5, 6.7, 7.6], "RPBE": [6.7, 7.7, 8.4], "range": [3.2, 2.6, 2.2], "range_without_RPBE": [2.0, 1.6, 1.4]}}, "backward": {"rev-vdW-DF2_zero_point_change_to_the_top_eV": 0.0, "rev-vdW-DF2_prefactor_over_the_top_at_300_°C_per_s": "1.2e+12", "log10_rate_constant_per_s": {"rev-vdW-DF2": [11.0, 11.2, 11.3], "r²SCAN+rVV10": [10.8, 11.0, 11.2], "optB88-vdW": [11.1, 11.2, 11.4], "RPBE": [10.5, 10.7, 10.9], "range": [0.6, 0.5, 0.5], "range_without_RPBE": [0.3, 0.2, 0.2]}}}, "in_rev-vdW-DF2": {"apart": {"CoI2*": "Co to 3 Co and 2 Si; I to 1 Co (×2)", "CoI*": "Co to 3 Co and 2 Si; I to 1 Co", "I*": "I to 1 Co and 1 Si"}, "along_the_path": {"before": {"eV_against_the_top_on_the_structures_mesh": -0.43, "parting_Co1–I2_Å": 2.59, "bonded": "Co to 2 Co and 2 Si; I to 1 Co and 1 Si; I to 1 Co"}, "top": {"eV_against_the_top_on_the_structures_mesh": 0.0, "parting_Co1–I2_Å": 4.49, "bonded": "Co to 3 Co and 2 Si; I to 1 Co (×2)"}, "after": {"eV_against_the_top_on_the_structures_mesh": -0.07, "parting_Co1–I2_Å": 5.22, "bonded": "Co to 3 Co and 2 Si; I to 1 Co and 1 Si; I to 1 Co"}}, "at_the_top": {"bonds_to_the_slab_Å": {"Co1–Si(s)": [2.18, 2.2], "Co1–Co(s)": [2.54, 2.59, 2.7], "I2–Co(s)": [2.52], "I3–Co(s)": [2.61]}, "own_bonds_Å": {"Co1–I3": 2.47}, "bader_charge_e": -0.77, "bader_charges_e": {"Co1": -0.19, "I2": -0.33, "I3": -0.25}, "work_function_eV": {"clean": 4.79, "with_it": 5.22}, "d_band_centre_of_the_bonded_atoms_when_clean_eV": -1.12, "moment_of_the_cell_μB": 0.83, "largest_move_of_a_slab_atom_Å": 0.18, "wavenumbers_cm-1": "26i 23 31 54 102 124 179 187 255", "structure_Å": "Co1 0.00 0.00 1.12; I2 -4.15 0.97 2.54; I3 1.85 0.61 2.65; Co(s) -1.52 0.20 -0.90; Si(s) 0.66 -0.79 -0.80; Si(s) 0.01 1.91 0.05; Co(s) -0.89 -2.26 -0.04; Co(s) 2.26 0.71 0.07; Co(s) -4.02 0.75 0.04"}}, "doubts": ["Some of these results are doubtful; see the notes after them."], "notes_on_the_results": {"doubts": ["CoI* has a moment, but r²SCAN+rVV10 would make the whole slab a magnet. So that method ran without spin, and its energy includes rev-vdW-DF2's change with spin, of -0.08 eV.", "The top has a moment, but r²SCAN+rVV10 would make the whole slab a magnet. So that method ran without spin, and its energy includes rev-vdW-DF2's change with spin, of -0.01 eV."]}, "run_times": ["a search for a fragment's poses with the learned potential PET-MAD (99 atoms): 504 s on 16 vCPUs (AMD EPYC).", "a search for a step's saddles with the learned potential PET-MAD (99 atoms): 1,368 s on 16 vCPUs (AMD EPYC).", "rev-vdW-DF2 search for a saddle and its ends in our DFT code, with the learned potential PET-MAD choosing the steps, 2 runs (99 atoms): 1,014 to 2,046 s each on 16 vCPUs (AMD EPYC).", "rev-vdW-DF2 relaxation of a slab in our DFT code (96 atoms): 26 s on 16 vCPUs (AMD EPYC).", "rev-vdW-DF2 single point on a slab in our DFT code, with a search for lower electronic states, 4 runs (96 to 99 atoms): 20 to 706 s each on 16 vCPUs (AMD EPYC).", "r²SCAN+rVV10 single point on a slab in our DFT code, with a search for lower electronic states, 2 runs (96 to 99 atoms): 140 to 324 s each on 16 vCPUs (AMD EPYC).", "optB88-vdW single point on a slab in our DFT code, with a search for lower electronic states, 2 runs (96 to 99 atoms): 38 to 1,572 s each on 16 vCPUs (AMD EPYC).", "RPBE single point on a slab in our DFT code, with a search for lower electronic states, 2 runs (96 to 99 atoms): 33 to 1,122 s each on 16 vCPUs (AMD EPYC).", "searches for saddles and their ends with a learned potential, and not DFT (99 atoms): 17 s on one shared H100.", "rev-vdW-DF2 force constants of an adsorbate by finite differences in our DFT code (99 atoms): 753 s on 16 vCPUs (AMD EPYC)."]}